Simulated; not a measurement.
{"series": "H, at the dangling bond that H102 leaves in a stack of HfO₂/SiO₂ on Si(001), and in stacks of the same bonding, by the high-κ layer's share of Zr", "what_changes": "the high-κ layer's share of Zr", "about": "These values are gathered from the members' own records, and the series may have further members that aren't given here. A pair of members is compared in the methods that have both. The methods disagree on it if two put it in opposite orders, each by more than any stated margin, and it's otherwise too close to tell if one is within that margin. Signs are counted likewise. A percentage is null where the mean size is within the margin. Agreement between methods doesn't show that they're right.", "quantities": [{"quantity": "the binding energy against the free atoms or radicals, in eV, with the Fermi level at mid-gap in the material that each member names", "methods_and_checks": [{"for": ["0%: a dangling bond on Si, backed by two Si and one O, with Si"], "about": "Plane-wave PAW DFT, with waves that fade out about a cutoff of 510 eV and end at 561, the one k-point (¼, ¼, ¼) and 0.01 eV of Gaussian smearing. The meta-GGA r²SCAN and the screened hybrid HSE06 each relaxed all the atoms, at a fixed lattice. The learned potential PET-MAD proposed the forms. Each defect is in its lowest held charge, and a group such as OH is whole unless a note says otherwise. A layer's band edges are calculated apart, in the same functional on a k-mesh, and lined up by the potential at its inner atoms. They are the bulk material's, and lack a thin layer's confinement, though a monolayer's are those of the lone sheet. A crystal's have r²SCAN's shift from spin–orbit coupling, which nothing else has, and a glass's lie in the tails of its bands. Against 10 measured activation energies of H₂'s reaction with dangling bonds and of the H's loss, with zero-point terms, HSE06 was 0.35 eV off on average (16% of their size). That missed our marks, but beat predicting no change between like cases. The others' mean misses were: HISS 0.36 eV (17%), r²SCAN 0.39 eV (18%). At the Si and Ge of a channel, its barriers counted from H₂ in the gas were on average 0.33 eV too low (21%), and its energies to free an H atom 0.48 eV too high (18%). Some of the measured barriers count from H₂ dissolved in the oxide, which could move that first error by 0.1 eV (6%) either way. Those are all in Si, SiGe, SiC or SiO₂, and no other material's, passivant's or step's energy was checked. r²SCAN's anharmonic X–H stretches were on average 2.6% from 12 measured ones, some of them on free surfaces. That failed our check, as it did no better between like cases than predicting no change. Against 10 measured levels of dangling bonds at Si and SiC under SiO₂, HSE06 was 0.58 eV off on average (28% of the gap). That failed our check, as it did no better between like cases than predicting no change. On Si its +1/0 levels were on average 0.31 eV too low (28%), and its 0/−1 levels 0.13 eV too high (12%). On SiC those of a C adatom over a second-layer C, which may not be the measured centre, were 2.01 eV too high (62%). Against 46 measured levels of main-group defects in bulk crystals, placed in the middle of such stacks' channels, HSE06 gave a value for 43, and was 0.13 eV off on average (7% of the gap). That missed our marks, but beat predicting no change between like cases. Against 24 measured levels of transition metals placed likewise, HSE06 was 0.18 eV off on average (13% of the gap). That passed our check. Against 9 measured levels in insulators, which are less surely assigned, HSE06 gave a value for 7, and was 0.54 eV off on average (8% of the insulator's calculated gap), mostly too low. That missed our marks, but beat predicting no change between like cases. Against 36 measured valence offsets at insulators, HSE06 was 0.73 eV off on average (36% of their size), mostly too low. That missed our marks, but beat predicting no change between like cases. HSE06's isotropic hyperfine couplings were a median of 22% from 9 measured ones. That missed our marks, but beat predicting no change between like cases. For HfO₂/SiO₂ on Si(001), the HSE06 barrier for holes from Si into amorphous SiO₂, as a mean over its interfaces, is 0.61 eV (14%) under the median of 4 laboratories' measurements. For HfO₂/SiO₂ on Si(001), the HSE06 barrier for holes from amorphous HfO₂ into amorphous SiO₂, as a mean over its interfaces, is 0.54 eV (53%) under the median of 2 laboratories' measurements. For HfO₂/SiO₂ on Si(001), the HSE06 barrier for electrons from the valence edge of Si into amorphous SiO₂, as a mean over its interfaces, is 0.63 eV (15%) under the median of 2 laboratories' measurements. "}, {"for": ["48%: a dangling bond on Si, backed by two Si and one O, with Si"], "about": "Plane-wave PAW DFT, with waves that fade out about a cutoff of 510 eV and end at 561, the one k-point (¼, ¼, ¼) and 0.01 eV of Gaussian smearing. The meta-GGA r²SCAN and the screened hybrid HSE06 each relaxed all the atoms, at a fixed lattice. The learned potential PET-MAD proposed the forms. Each defect is in its lowest held charge, and a group such as OH is whole unless a note says otherwise. A layer's band edges are calculated apart, in the same functional on a k-mesh, and lined up by the potential at its inner atoms. They are the bulk material's, and lack a thin layer's confinement, though a monolayer's are those of the lone sheet. A crystal's have r²SCAN's shift from spin–orbit coupling, which nothing else has, and a glass's lie in the tails of its bands. Against 10 measured activation energies of H₂'s reaction with dangling bonds and of the H's loss, with zero-point terms, HSE06 was 0.35 eV off on average (16% of their size). That missed our marks, but beat predicting no change between like cases. The others' mean misses were: HISS 0.36 eV (17%), r²SCAN 0.39 eV (18%). At the Si and Ge of a channel, its barriers counted from H₂ in the gas were on average 0.33 eV too low (21%), and its energies to free an H atom 0.48 eV too high (18%). Some of the measured barriers count from H₂ dissolved in the oxide, which could move that first error by 0.1 eV (6%) either way. Those are all in Si, SiGe, SiC or SiO₂, and no other material's, passivant's or step's energy was checked. r²SCAN's anharmonic X–H stretches were on average 2.6% from 12 measured ones, some of them on free surfaces. That failed our check, as it did no better between like cases than predicting no change. Against 10 measured levels of dangling bonds at Si and SiC under SiO₂, HSE06 was 0.58 eV off on average (28% of the gap). That failed our check, as it did no better between like cases than predicting no change. On Si its +1/0 levels were on average 0.31 eV too low (28%), and its 0/−1 levels 0.13 eV too high (12%). On SiC those of a C adatom over a second-layer C, which may not be the measured centre, were 2.01 eV too high (62%). Against 46 measured levels of main-group defects in bulk crystals, placed in the middle of such stacks' channels, HSE06 gave a value for 43, and was 0.13 eV off on average (7% of the gap). That missed our marks, but beat predicting no change between like cases. Against 24 measured levels of transition metals placed likewise, HSE06 was 0.18 eV off on average (13% of the gap). That passed our check. Against 9 measured levels in insulators, which are less surely assigned, HSE06 gave a value for 7, and was 0.54 eV off on average (8% of the insulator's calculated gap), mostly too low. That missed our marks, but beat predicting no change between like cases. Against 36 measured valence offsets at insulators, HSE06 was 0.73 eV off on average (36% of their size), mostly too low. That missed our marks, but beat predicting no change between like cases. HSE06's isotropic hyperfine couplings were a median of 22% from 9 measured ones. That missed our marks, but beat predicting no change between like cases. For Hf₀.₅Zr₀.₅O₂/SiO₂ on Si(001), the HSE06 barrier for holes from Si into amorphous SiO₂, as a mean over its interfaces, is 0.60 eV (13%) under the median of 4 laboratories' measurements. For Hf₀.₅Zr₀.₅O₂/SiO₂ on Si(001), the HSE06 barrier for electrons from the valence edge of Si into amorphous SiO₂, as a mean over its interfaces, is 0.63 eV (15%) under the median of 2 laboratories' measurements. "}], "members": [{"member": "0%: a dangling bond on Si, backed by two Si and one O, with Si", "HSE06": 3.52, "HISS": 3.6, "r²SCAN": 3.55}, {"member": "48%: a dangling bond on Si, backed by two Si and one O, with Si", "HSE06": 3.52, "HISS": 3.6, "r²SCAN": 3.55}], "agreement": {"margin": 0.05, "all methods": {"on_each_member's_sign": {"agree": 2, "disagree": 0}, "on_each_pair's_order": {"agree": 0, "disagree": 0, "too_close_to_tell": 1}}, "HISS against HSE06": {"on_each_member's_sign": {"agree": 2, "disagree": 0}, "on_each_pair's_order": {"agree": 0, "disagree": 0, "too_close_to_tell": 1}, "mean_difference": 0.08, "mean_absolute_difference_as_percent_of_the_mean_size": 2.3, "mean_absolute_difference_in_changes_between_members_as_percent_of_their_mean_size": null}, "r²SCAN against HSE06": {"on_each_member's_sign": {"agree": 2, "disagree": 0}, "on_each_pair's_order": {"agree": 0, "disagree": 0, "too_close_to_tell": 1}, "mean_difference": 0.03, "mean_absolute_difference_as_percent_of_the_mean_size": 0.9, "mean_absolute_difference_in_changes_between_members_as_percent_of_their_mean_size": null}}}, {"quantity": "the energy that passivation takes up, in eV, with atoms exchanged with their elements and the Fermi level at mid-gap in the material that each member names", "methods_and_checks": [{"for": ["0%: a dangling bond on Si, backed by two Si and one O, with Si"], "about": "Plane-wave PAW DFT, with waves that fade out about a cutoff of 510 eV and end at 561, the one k-point (¼, ¼, ¼) and 0.01 eV of Gaussian smearing. The meta-GGA r²SCAN and the screened hybrid HSE06 each relaxed all the atoms, at a fixed lattice. The learned potential PET-MAD proposed the forms. Each defect is in its lowest held charge, and a group such as OH is whole unless a note says otherwise. A layer's band edges are calculated apart, in the same functional on a k-mesh, and lined up by the potential at its inner atoms. They are the bulk material's, and lack a thin layer's confinement, though a monolayer's are those of the lone sheet. A crystal's have r²SCAN's shift from spin–orbit coupling, which nothing else has, and a glass's lie in the tails of its bands. Against 10 measured activation energies of H₂'s reaction with dangling bonds and of the H's loss, with zero-point terms, HSE06 was 0.35 eV off on average (16% of their size). That missed our marks, but beat predicting no change between like cases. The others' mean misses were: HISS 0.36 eV (17%), r²SCAN 0.39 eV (18%). At the Si and Ge of a channel, its barriers counted from H₂ in the gas were on average 0.33 eV too low (21%), and its energies to free an H atom 0.48 eV too high (18%). Some of the measured barriers count from H₂ dissolved in the oxide, which could move that first error by 0.1 eV (6%) either way. Those are all in Si, SiGe, SiC or SiO₂, and no other material's, passivant's or step's energy was checked. r²SCAN's anharmonic X–H stretches were on average 2.6% from 12 measured ones, some of them on free surfaces. That failed our check, as it did no better between like cases than predicting no change. Against 10 measured levels of dangling bonds at Si and SiC under SiO₂, HSE06 was 0.58 eV off on average (28% of the gap). That failed our check, as it did no better between like cases than predicting no change. On Si its +1/0 levels were on average 0.31 eV too low (28%), and its 0/−1 levels 0.13 eV too high (12%). On SiC those of a C adatom over a second-layer C, which may not be the measured centre, were 2.01 eV too high (62%). Against 46 measured levels of main-group defects in bulk crystals, placed in the middle of such stacks' channels, HSE06 gave a value for 43, and was 0.13 eV off on average (7% of the gap). That missed our marks, but beat predicting no change between like cases. Against 24 measured levels of transition metals placed likewise, HSE06 was 0.18 eV off on average (13% of the gap). That passed our check. Against 9 measured levels in insulators, which are less surely assigned, HSE06 gave a value for 7, and was 0.54 eV off on average (8% of the insulator's calculated gap), mostly too low. That missed our marks, but beat predicting no change between like cases. Against 36 measured valence offsets at insulators, HSE06 was 0.73 eV off on average (36% of their size), mostly too low. That missed our marks, but beat predicting no change between like cases. HSE06's isotropic hyperfine couplings were a median of 22% from 9 measured ones. That missed our marks, but beat predicting no change between like cases. For HfO₂/SiO₂ on Si(001), the HSE06 barrier for holes from Si into amorphous SiO₂, as a mean over its interfaces, is 0.61 eV (14%) under the median of 4 laboratories' measurements. For HfO₂/SiO₂ on Si(001), the HSE06 barrier for holes from amorphous HfO₂ into amorphous SiO₂, as a mean over its interfaces, is 0.54 eV (53%) under the median of 2 laboratories' measurements. For HfO₂/SiO₂ on Si(001), the HSE06 barrier for electrons from the valence edge of Si into amorphous SiO₂, as a mean over its interfaces, is 0.63 eV (15%) under the median of 2 laboratories' measurements. "}, {"for": ["48%: a dangling bond on Si, backed by two Si and one O, with Si"], "about": "Plane-wave PAW DFT, with waves that fade out about a cutoff of 510 eV and end at 561, the one k-point (¼, ¼, ¼) and 0.01 eV of Gaussian smearing. The meta-GGA r²SCAN and the screened hybrid HSE06 each relaxed all the atoms, at a fixed lattice. The learned potential PET-MAD proposed the forms. Each defect is in its lowest held charge, and a group such as OH is whole unless a note says otherwise. A layer's band edges are calculated apart, in the same functional on a k-mesh, and lined up by the potential at its inner atoms. They are the bulk material's, and lack a thin layer's confinement, though a monolayer's are those of the lone sheet. A crystal's have r²SCAN's shift from spin–orbit coupling, which nothing else has, and a glass's lie in the tails of its bands. Against 10 measured activation energies of H₂'s reaction with dangling bonds and of the H's loss, with zero-point terms, HSE06 was 0.35 eV off on average (16% of their size). That missed our marks, but beat predicting no change between like cases. The others' mean misses were: HISS 0.36 eV (17%), r²SCAN 0.39 eV (18%). At the Si and Ge of a channel, its barriers counted from H₂ in the gas were on average 0.33 eV too low (21%), and its energies to free an H atom 0.48 eV too high (18%). Some of the measured barriers count from H₂ dissolved in the oxide, which could move that first error by 0.1 eV (6%) either way. Those are all in Si, SiGe, SiC or SiO₂, and no other material's, passivant's or step's energy was checked. r²SCAN's anharmonic X–H stretches were on average 2.6% from 12 measured ones, some of them on free surfaces. That failed our check, as it did no better between like cases than predicting no change. Against 10 measured levels of dangling bonds at Si and SiC under SiO₂, HSE06 was 0.58 eV off on average (28% of the gap). That failed our check, as it did no better between like cases than predicting no change. On Si its +1/0 levels were on average 0.31 eV too low (28%), and its 0/−1 levels 0.13 eV too high (12%). On SiC those of a C adatom over a second-layer C, which may not be the measured centre, were 2.01 eV too high (62%). Against 46 measured levels of main-group defects in bulk crystals, placed in the middle of such stacks' channels, HSE06 gave a value for 43, and was 0.13 eV off on average (7% of the gap). That missed our marks, but beat predicting no change between like cases. Against 24 measured levels of transition metals placed likewise, HSE06 was 0.18 eV off on average (13% of the gap). That passed our check. Against 9 measured levels in insulators, which are less surely assigned, HSE06 gave a value for 7, and was 0.54 eV off on average (8% of the insulator's calculated gap), mostly too low. That missed our marks, but beat predicting no change between like cases. Against 36 measured valence offsets at insulators, HSE06 was 0.73 eV off on average (36% of their size), mostly too low. That missed our marks, but beat predicting no change between like cases. HSE06's isotropic hyperfine couplings were a median of 22% from 9 measured ones. That missed our marks, but beat predicting no change between like cases. For Hf₀.₅Zr₀.₅O₂/SiO₂ on Si(001), the HSE06 barrier for holes from Si into amorphous SiO₂, as a mean over its interfaces, is 0.60 eV (13%) under the median of 4 laboratories' measurements. For Hf₀.₅Zr₀.₅O₂/SiO₂ on Si(001), the HSE06 barrier for electrons from the valence edge of Si into amorphous SiO₂, as a mean over its interfaces, is 0.63 eV (15%) under the median of 2 laboratories' measurements. "}], "members": [{"member": "0%: a dangling bond on Si, backed by two Si and one O, with Si", "HSE06": -1.26, "HISS": -1.34, "r²SCAN": -1.22}, {"member": "48%: a dangling bond on Si, backed by two Si and one O, with Si", "HSE06": -1.25, "HISS": -1.33, "r²SCAN": -1.21}], "agreement": {"margin": 0.05, "all methods": {"on_each_member's_sign": {"agree": 2, "disagree": 0}, "on_each_pair's_order": {"agree": 0, "disagree": 0, "too_close_to_tell": 1}}, "HISS against HSE06": {"on_each_member's_sign": {"agree": 2, "disagree": 0}, "on_each_pair's_order": {"agree": 0, "disagree": 0, "too_close_to_tell": 1}, "mean_difference": -0.08, "mean_absolute_difference_as_percent_of_the_mean_size": 6.4, "mean_absolute_difference_in_changes_between_members_as_percent_of_their_mean_size": null}, "r²SCAN against HSE06": {"on_each_member's_sign": {"agree": 2, "disagree": 0}, "on_each_pair's_order": {"agree": 0, "disagree": 0, "too_close_to_tell": 1}, "mean_difference": 0.04, "mean_absolute_difference_as_percent_of_the_mean_size": 3.2, "mean_absolute_difference_in_changes_between_members_as_percent_of_their_mean_size": null}}}]}